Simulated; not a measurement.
{"formula": "ZrCoSi2", "space_group": "Immm", "property": "plasma frequency and Fermi velocity", "method": {"name": "r²SCAN", "program": "The DFT code and BoltzTraP2 26.3.1", "known_error": "In our tests on 28 metals, its plasma frequencies missed the measured ones by 13% in the median and were mostly too high, most of all in the magnets Fe and FeSn, at 1.7 and 2.6 times the measured."}, "notes": ["BoltzTraP2 interpolated the bands from 188 irreducible k-points. The sums over the Fermi surface are at 300 K, without spin–orbit coupling. The plasma frequency is Drude's, unscreened. All electrons are taken to have one mean free path λ, which isn't calculated. Correlations that make electrons heavier are left out.", "The remaining notes are on the crystal's structure and ground state.", "r²SCAN puts the magnetic metals Cr, Fe and Co too low in energy beside many of their compounds, so one that has been made can seem unstable, most of all where that element is among its competing phases."], "structure": {"cell": {"a": 3.862, "b": 8.102, "c": 14.879}, "sites": [["Zr", "4g", 0, 0.2324, 0], ["Zr", "4i", 0, 0, 0.2055], ["Co", "8l", 0, 0.2488, 0.3542], ["Si", "4i", 0, 0, 0.4182], ["Si", "4j", 0.5, 0, 0.0771], ["Si", "8l", 0, 0.3359, 0.2004]], "relaxed_in": "r²SCAN", "starting_structure": "a calculated one from the Alexandria database"}, "values": {"plasma_frequency_eV": 2.85, "rms_fermi_velocity_1e5_m_per_s": 3.92, "resistivity_times_mean_free_path_1e-16_ohm_m2": 25.6, "lowest_plasma_frequency_eV": 2.6, "highest_plasma_frequency_eV": 3.22, "resistivity_times_mean_free_path_along_best_axis_1e-16_ohm_m2": 20.3, "resistivity_times_mean_free_path_along_worst_axis_1e-16_ohm_m2": 30.6}, "ground_state": {"method": "r²SCAN", "program": "dft", "energy_above_hull_meV_per_atom": 34, "magnetic_order": "none"}, "notes_on_the_results": {"notes": ["The plasma frequency is 3.22 eV along a, 2.69 along c and 2.60 along b, with a root mean square of 2.85. On their own k-mesh, these sums have 0.29 states per eV and atom at the Fermi level.", "The resistivity times λ is 20.3 × 10⁻¹⁶ Ω m² along a, 28.4 along c and 30.6 along b, with a harmonic mean of 25.6."]}, "run_times": {"this_property": ["r²SCAN single point with band energies, 3 runs (16 atoms, 225 k-points): from 13 s (bands at 77 k-points) to 26 s (bands at 320 k-points) on 16 vCPUs (AMD EPYC), summing to 57 s.", "BoltzTraP2, band interpolation and Boltzmann transport, 2 runs (16 atoms, 6 bands): 4 s (77 irreducible k-points) and 4 s (188 irreducible k-points) on 4 vCPUs (AMD EPYC).", "Together these used 16 vCPU-minutes."]}}